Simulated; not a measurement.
{"formula": "CrSi", "space_group": "P2_13", "property": "vacancy", "of": {"defect": "Cr vacancy", "charge": 0}, "method": {"name": "r²SCAN supercell, relaxed in a fixed cell", "program": "dft", "known_error": "In 25 pure metals the vacancy's energy was 0.3 eV from the measured one on average and up to 1.1 eV off; no alloy or metallic compound was checked, and of magnetic compounds only two oxides, whose O vacancies were 0.3 and 0.9 eV too high."}, "notes": ["It is in a ferrimagnetic supercell of 72 atoms that repeats every 10.4 Å.", "In the compound the chemical potential of Cr is at most its element's, and wherever it is lower, the vacancy costs less by as much.", "The remaining notes are on the crystal's structure and ground state.", "r²SCAN puts the magnetic metals Cr, Fe and Co too low in energy beside many of their compounds, so one that has been made can seem unstable, most of all where that element is among its competing phases.", "r²SCAN can give a metal moments that are too large, or that the real one lacks, and can choose the wrong order."], "caution": "The crystal's structure or ground state is in some doubt; see the notes after the results.", "values": {"formation_energy_with_its_atom_put_in_its_element_eV": 1.6, "the_same_with_no_atom_moved_eV": 2.09, "element_as": "antiferromagnetic bcc Cr (space group Im-3m)", "change_of_net_moment_muB": -1.3}, "structure": {"cell": {"a": 4.621}, "sites": [["Cr", "4a", 0.1114, 0.1114, 0.1114], ["Si", "4a", 0.4039, 0.4039, 0.4039]], "relaxed_in": "r²SCAN", "starting_structure": "a measured one from the Crystallography Open Database"}, "ground_state": {"method": "r²SCAN", "program": "dft", "energy_above_hull_meV_per_atom": 70, "magnetic_order": "ferrimagnetic", "kind_of_order_is_decided_in_this_method": false}, "notes_on_the_results": {"notes": ["A magnetic order or a slight distortion makes its Cr atoms unlike, and this is the cheapest that was calculated.", "Relaxing moves the nearest atoms: 7 Si by between 0.26 Å inwards and 0.03 Å outwards.", "A learned potential (PET-OMat) gave DFT its first guesses, and found no other low minimum by pushing the atoms around this vacancy. Also relaxed: another Cr, 0.07 eV higher (its largest move is Si's 0.25 Å).", "The remaining notes are on the crystal's structure and ground state.", "The magnetic order is undecided, since the lowest states are too close to rank with confidence.", "In its magnetic order, a distortion strains the crystal by up to 0.7% and shifts atoms by up to 0.05 Å, which is averaged out in the structure that is given."]}, "run_times": {"this_property": ["The learned potential PET-OMat, relaxations of a supercell with a vacancy (71 atoms, 2 defect positions): 37 s on 16 vCPUs (AMD EPYC).", "r²SCAN relaxation in a fixed cell, 3 runs (3×3×3 k-mesh, spin-polarised): from 2.3 min to 6.2 min (both of those: 71 atoms, 6 steps) on 16 vCPUs (AMD EPYC), summing to 14 min.", "r²SCAN single point, 5 runs (spin-polarised): from 10 s (8 atoms, 243 k-points) to 4.9 min (71 atoms, 162 k-points) on 16 vCPUs, summing to 9.3 min.", "r²SCAN single point (71 atoms, 162 k-points, spin-polarised): 7.4 min on 32 vCPUs (AMD EPYC).", "Together these used 10 vCPU-hours.", "Its runs, timed or not, include those on the perfect crystal, but not any shared ones behind its element's energy."]}}